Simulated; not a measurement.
{"material": "amorphous HfSiO₄", "defect": "Ce in place of Si", "method": "These results are calculated by density functional theory, in the hybrid HSE06 unless a key names another functional. The film is modelled by 6 periodic cells, with no surface, which were chosen from 8 for a low energy, a wide gap and few dangling bonds. First the learned potential PET-MAD-S 1.6 quenched them from the melt at about 70 K/ps, with springs to keep hot anions from pairing. r²SCAN then aged each by keeping whichever of over 100 local disturbances lowered it, and r²SCAN+rVV10 relaxed it to zero stress. Plain r²SCAN then relaxed its atoms once more. Each site is a random Si atom of a cell. The film only relaxes about the defect, and isn't melted or annealed with it, so an impurity that was there during growth may be bonded otherwise. Our plane-wave PAW DFT code relaxed each charge at fixed volume and spin, first in r²SCAN (500 eV) from distorted starts and from the neighbouring charges' structures, and then in HSE06 (450 eV) from the best of those, at Γ. Spin–orbit coupling and zero-point motion are left out. Charged cells have Kumagai and Oba's correction, and vertical levels that of Gake et al., both in our own code, with the film's dielectric constants from perturbation theory in r²SCAN, at Γ in one to three of its cells.", "known_error": "In our tests, mostly on vacancies, H and main-group guests in oxides and nitrides, a site's thermodynamic level in HSE06 moved by 0.05 eV in VASP at the same structures (root mean square), by 0.2 in a cell four times as large, and by 0.2 with 60% more starts, which moved a mean of six sites by 0.1. Most hardly moved, and a few by 1 eV or more. Those starts moved HSE06's vertical levels by 0.4 eV, and formation energies in both HSE06 and r²SCAN by 0.2, apart from two sites in Si₃N₄. Where we compared them, HSE06's gaps of such cells lay from about 1.5 eV under measured ones (SiO₂ and AlN) to about 1 over (Nb₂O₅), so whether a level near an edge is in a real film's gap isn't settled.", "check_against_measurements": "In HSE06, eleven vertical levels in amorphous oxides were 0.9 eV from measured absorption, photoemission and detrapping energies (root mean square), which misses our bar of 0.6, though an absorption also has the attraction that these leave out. The error in a change was 1.2 eV, against 2.1 for predicting none. HSE06's thermodynamic levels in two silicate glasses failed against redox potentials in melts: under 80% of pairs were in order, and changes were worse than predicting none. A melt compensates each charge and these cells don't, and the errors follow the defect's charge, by about 1 eV for each unit.", "definitions": "A level is the Fermi level at which two relaxed charges are equal in energy, whatever barrier lies between them. A vertical level keeps the atoms of its first charge, and has no attraction between electron and hole. Each method's edges are its own highest filled and lowest empty levels of the same cell with nothing added. They can be tail states, and they and the film's own traps can lie on the miscoordinated atoms that a fast quench leaves. U is the level at which a charge gains an electron less that at which it loses one. It is given only at sites where every carrier is on or beside the defect, and the spin on the Ce changes in both steps with no bond between anions made or broken, so its mean needn't be the difference of the mean levels. A carrier counts as spread if under about half of it lies in a sphere of 15 atoms' volume. So small a cell can't hold a shallow, hydrogen-like state. A state with no unpaired electron is spin-restricted. Each method has its own state of each charge, which is the lowest that it found, except that one with a spread carrier has to be 0.7 eV lower to count, and one with a carrier trapped elsewhere 0.5 eV. Charges that weren't tried can be lower, as the film itself can trap further carriers. A bond is any contact within 0.45 Å of the covalent radii's sum that no third atom bridges at over 80°. Formation energies have the Fermi level at the method's own valence edge, and exchange atoms with fcc Ce and Si. They leave out what the glass itself gained, where undoing the defect shows a gain. If the Ce held all the change, its formal valence would be the charge plus 4. An atom's spin or share is that in its Voronoi cell.", "charges_tried": ["+1", "0", "−1"], "site": "2 of 6", "place_angstrom": [6.42, 3.61, 10.97], "bonds_of_the_Si_that_was_there_in_r2scan": "O at 1.59, O at 1.60, O at 1.64, O at 1.66 Å", "the_host_cells_atoms_by_number_of_bonds_in_r2scan": {"Hf": {"5": 3, "6": 8, "7": 5, "8": 2}, "O": {"2": 35, "3": 32, "4": 5}, "Si": {"4": 18}}, "structure_before_relaxing_made_from_the_r2scan_host": {"lattice_angstrom": [[11.216, -0.168, -0.146], [-0.168, 11.274, -0.493], [-0.139, -0.49, 11.715]], "positions_angstrom": {"Hf1": [1.93, 1.25, 8.39], "Hf2": [2.91, 9.06, 1.54], "Hf3": [10.09, 8.39, 4.92], "Hf4": [0.16, 4.84, 1.02], "Hf5": [9.53, 5.81, 10.0], "Hf6": [2.87, 10.13, 9.76], "Hf7": [6.29, 4.38, 2.33], "Hf8": [3.73, 6.86, 9.02], "Hf9": [10.75, 9.46, 1.72], "Hf10": [5.75, 0.67, 1.84], "Hf11": [1.45, 8.65, 7.02], "Hf12": [9.83, 2.53, 3.53], "Hf13": [9.43, 9.12, 8.58], "Hf14": [6.83, 5.53, 8.17], "Hf15": [1.08, 7.36, 10.75], "Hf16": [6.08, 7.21, 0.32], "Hf17": [0.97, 0.13, 5.03], "Hf18": [6.47, 8.53, 9.3], "O19": [9.74, 5.62, 2.14], "O20": [7.27, 0.01, 6.18], "O21": [1.06, 9.47, 5.3], "O22": [1.35, 10.7, 2.19], "O23": [5.61, 6.73, 10.04], "O24": [9.31, 8.12, 2.23], "O25": [11.22, 6.27, -0.28], "O26": [7.49, 9.39, 7.6], "O27": [4.58, 8.04, 1.12], "O28": [2.6, 1.83, 1.89], "O29": [9.45, 2.21, 8.17], "O30": [4.78, 4.81, 3.42], "O31": [7.71, 4.03, 3.76], "O32": [6.89, 4.81, 6.34], "O33": [3.09, 2.79, 7.92], "O34": [0.94, 1.02, 6.74], "O35": [7.64, 3.45, 0.33], "O36": [2.51, 5.75, 4.5], "O37": [10.19, -0.3, 8.95], "O38": [7.93, 9.89, 9.94], "O39": [8.47, 1.25, 4.09], "O40": [7.17, 4.47, 9.86], "O41": [9.7, 3.88, 11.03], "O42": [3.83, 0.64, 9.33], "O43": [7.16, 6.43, 2.04], "O44": [5.62, 9.14, 5.75], "O45": [0.48, 1.97, 9.48], "O46": [6.55, 2.37, 5.43], "O47": [9.89, 2.95, 1.48], "O48": [4.76, 4.96, 8.35], "O49": [11.25, 4.01, 7.08], "O50": [0.69, 6.78, 6.68], "O51": [2.0, 0.77, -0.49], "O52": [8.05, 7.11, 8.97], "O53": [5.71, 2.35, 10.27], "O54": [11.26, 1.35, 3.76], "O55": [1.95, -0.84, 8.53], "O56": [7.51, 0.28, 1.08], "O57": [3.42, 7.96, 6.87], "O58": [9.55, 10.2, 0.39], "O59": [0.28, 7.05, 3.86], "O60": [8.51, 6.8, -0.02], "O61": [8.97, 4.82, 8.13], "O62": [2.76, 0.8, 4.42], "O63": [4.92, 6.66, 5.15], "O64": [4.0, 4.26, 5.93], "O65": [10.4, 7.92, 9.88], "O66": [4.52, 8.95, 9.31], "O67": [2.79, 6.28, 10.58], "O68": [2.41, 8.95, 11.32], "O69": [0.91, 8.43, 1.08], "O70": [9.02, 3.35, 5.86], "O71": [3.8, 10.9, 1.83], "O72": [0.2, 5.91, 9.16], "O73": [5.77, 7.29, 7.58], "O74": [6.1, 0.27, 3.76], "O75": [1.98, 8.13, 9.0], "O76": [10.45, 9.96, 3.64], "O77": [1.57, 5.7, 2.08], "O78": [9.32, 1.36, 10.7], "O79": [4.89, 0.57, -0.14], "O80": [2.42, 5.34, 7.86], "O81": [9.3, 6.49, 4.73], "O82": [10.82, 4.25, 3.93], "O83": [3.54, 2.85, -0.38], "O84": [6.97, 9.04, -0.13], "O85": [8.25, 8.99, 5.14], "O86": [5.72, 2.57, 1.97], "O87": [-0.79, 8.85, 7.06], "O88": [5.74, 5.06, 0.31], "O89": [2.63, 7.98, 3.17], "O90": [1.11, 3.29, 0.37], "Si91": [7.08, 0.92, 4.85], "Si92": [2.23, 2.15, 0.32], "Si93": [10.29, 5.73, 3.76], "Si94": [9.19, 3.06, 0.0], "Si95": [7.47, 3.69, 5.36], "Si96": [4.91, 7.8, 6.26], "Si97": [8.21, -0.95, 0.35], "Si98": [8.7, 6.79, 1.59], "Si99": [3.6, 4.21, 7.48], "Si100": [4.05, 5.35, 4.75], "Si101": [7.13, 9.71, 6.02], "Si102": [10.17, 1.27, 9.29], "Si103": [1.81, 6.64, 3.36], "Si104": [4.61, 1.87, -1.09], "Si105": [2.7, 0.56, 2.85], "Si106": [0.77, 5.55, 7.69], "Si107": [9.69, 3.58, 7.34], "Ce108": [6.42, 3.61, 10.97]}}, "gap_in_hse06_ev": 6.01, "gap_in_r2scan_ev": 4.84, "levels": [{"charges": "+1/0", "above_valence_edge_in_hse06_ev": 0.72, "below_conduction_edge_in_hse06_ev": 5.29, "above_valence_edge_in_r2scan_ev": -0.01, "notes_on_hse06": ["Here a carrier lies mainly on the film's atoms beyond the defect's first neighbours at charge +1, in a trap that the film has anyway or that the defect made."]}, {"charges": "0/−1", "above_valence_edge_in_hse06_ev": 2.78, "below_conduction_edge_in_hse06_ev": 3.23, "above_valence_edge_in_r2scan_ev": 2.39}], "vertical_levels": [{"from_charge": "0", "to_charge": "−1", "above_valence_edge_in_hse06_ev": 4.16, "below_conduction_edge_in_hse06_ev": 1.85}, {"from_charge": "−1", "to_charge": "0", "above_valence_edge_in_hse06_ev": 1.46, "below_conduction_edge_in_hse06_ev": 4.55}], "states_in_hse06": [{"charge": "+1", "unpaired_electrons": 1, "carriers": "some trapped elsewhere in the film", "lowest_of_the_charges_tried_at_fermi_levels": "below 0.72 eV", "formation_energy_in_r2scan_ev": -1.02, "correction_included_in_hse06_ev": 0.43, "bonds_of_the_added_Ce": "O at 2.06, O at 2.08, O at 2.14, O at 2.44, O at 2.45, O at 2.54, O at 2.87 Å", "atoms_with_most_spin": [{"atom": "O54", "spin": 0.84, "from_the_added_atom_angstrom": 7.9, "bonds": "Hf at 2.03, Hf at 2.21 Å"}], "other_minima": [{"uncorrected_energy_over_this_in_hse06_ev": 0.69, "unpaired_electrons": 1, "carriers": "on or beside the defect"}, {"uncorrected_energy_over_this_in_hse06_ev": 1.06, "unpaired_electrons": 1, "carriers": "on or beside the defect"}], "unpaired_electrons_tried_in_either_method": [1], "starts": {"HSE06": 3, "r²SCAN": 14}, "largest_force_ev_per_angstrom": 0.023, "relaxed_positions_of_atoms_that_moved_over_0.15_angstrom": {"Hf1": [1.83, 1.2, 8.59], "Hf2": [2.84, 9.19, 1.6], "Hf3": [9.76, 8.26, 4.83], "Hf4": [0.19, 4.85, 0.87], "Hf12": [9.68, 2.64, 3.36], "Hf14": [6.99, 5.57, 7.97], "Hf16": [6.05, 7.37, 0.58], "Hf17": [1.11, 0.07, 5.21], "O21": [1.73, 9.67, 5.39], "O23": [5.58, 6.71, 10.28], "O24": [9.36, 8.1, 2.47], "O27": [4.62, 8.41, 1.23], "O28": [2.49, 1.88, 1.68], "O29": [9.32, 2.33, 8.11], "O30": [5.06, 4.66, 3.66], "O31": [7.87, 3.85, 3.64], "O32": [6.9, 4.74, 6.18], "O33": [3.07, 2.76, 8.14], "O35": [7.53, 3.69, 0.46], "O36": [2.65, 5.64, 4.39], "O37": [10.02, -0.2, 8.89], "O39": [8.61, 1.13, 4.04], "O40": [7.32, 4.66, 9.71], "O42": [3.87, 0.42, 9.2], "O44": [5.45, 9.18, 5.91], "O45": [0.29, 2.04, 9.47], "O46": [6.65, 2.26, 5.33], "O48": [4.82, 4.82, 8.51], "O51": [2.07, 1.02, -0.81], "O53": [5.96, 1.87, 10.05], "O54": [11.07, 1.23, 3.82], "O55": [1.75, -0.89, 8.66], "O56": [7.51, 0.4, 0.97], "O57": [3.37, 7.83, 7.02], "O58": [9.5, 10.22, 0.55], "O59": [0.37, 6.95, 3.96], "O60": [8.58, 6.95, 0.06], "O61": [9.03, 4.95, 7.93], "O62": [2.52, 1.19, 4.31], "O64": [3.98, 4.26, 6.08], "O65": [10.43, 8.02, 9.78], "O68": [2.27, 9.08, 11.38], "O71": [3.72, 11.07, 1.92], "O74": [6.25, 0.17, 3.66], "O76": [10.62, 9.85, 3.87], "O78": [9.08, 1.5, 10.64], "O79": [4.85, 0.35, -0.18], "O80": [2.43, 5.31, 8.01], "O81": [9.33, 6.29, 4.7], "O82": [10.89, 4.13, 3.86], "O83": [3.88, 2.78, -0.53], "O85": [7.95, 8.77, 5.14], "O87": [-0.81, 8.92, 6.85], "O88": [5.41, 5.38, 0.71], "O90": [1.42, 3.56, 0.08], "Si91": [7.19, 0.81, 4.78], "Si92": [2.39, 2.31, 0.11], "Si93": [10.41, 5.64, 3.73], "Si94": [8.98, 3.2, -0.04], "Si101": [6.99, 9.66, 6.07], "Si102": [9.99, 1.37, 9.26], "Si104": [4.78, 1.55, -1.26], "Si105": [2.6, 0.73, 2.79], "Ce108": [5.64, 3.86, 10.59]}}, {"charge": "0", "unpaired_electrons": 0, "lowest_of_the_charges_tried_at_fermi_levels": "above 0.72 eV and below 2.78 eV", "formation_energy_in_r2scan_ev": -1.03, "bonds_of_the_added_Ce": "O at 2.07, O at 2.08, O at 2.12, O at 2.44, O at 2.46, O at 2.54, O at 2.90 Å", "unpaired_electrons_tried_in_either_method": [0], "starts": {"HSE06": 1, "r²SCAN": 8}, "largest_force_ev_per_angstrom": 0.036, "relaxed_positions_of_atoms_that_moved_over_0.15_angstrom": {"Hf1": [1.84, 1.21, 8.57], "Hf3": [9.77, 8.28, 4.82], "Hf9": [10.76, 9.54, 1.86], "Hf14": [6.99, 5.57, 7.99], "Hf16": [6.06, 7.37, 0.58], "Hf17": [1.09, 0.17, 5.15], "O21": [1.63, 9.7, 5.39], "O23": [5.57, 6.72, 10.27], "O24": [9.36, 8.12, 2.45], "O27": [4.6, 8.34, 1.26], "O28": [2.57, 1.87, 1.74], "O29": [9.34, 2.33, 8.15], "O30": [5.02, 4.67, 3.64], "O31": [7.84, 3.9, 3.67], "O33": [3.09, 2.77, 8.16], "O35": [7.54, 3.68, 0.47], "O36": [2.62, 5.63, 4.42], "O37": [10.01, -0.21, 8.9], "O40": [7.34, 4.67, 9.73], "O42": [3.85, 0.42, 9.2], "O44": [5.45, 9.17, 5.9], "O45": [0.31, 2.0, 9.5], "O48": [4.83, 4.82, 8.51], "O51": [2.09, 0.98, -0.74], "O53": [5.96, 1.86, 10.04], "O54": [11.23, 1.21, 3.7], "O55": [1.73, -0.88, 8.67], "O57": [3.36, 7.86, 7.01], "O58": [9.5, 10.22, 0.53], "O59": [0.33, 6.93, 3.97], "O60": [8.58, 6.95, 0.06], "O61": [9.04, 4.95, 7.96], "O62": [2.72, 1.05, 4.35], "O64": [3.99, 4.25, 6.08], "O68": [2.28, 9.04, 11.38], "O76": [10.63, 9.84, 3.86], "O78": [9.1, 1.48, 10.67], "O79": [4.87, 0.34, -0.19], "O81": [9.29, 6.31, 4.7], "O83": [3.88, 2.76, -0.52], "O85": [7.96, 8.83, 5.13], "O87": [-0.83, 8.9, 6.86], "O88": [5.44, 5.37, 0.7], "O90": [1.43, 3.53, 0.13], "Si92": [2.42, 2.28, 0.16], "Si94": [9.0, 3.17, 0.0], "Si101": [6.98, 9.69, 6.07], "Si102": [9.99, 1.35, 9.29], "Si104": [4.78, 1.55, -1.27], "Ce108": [5.66, 3.84, 10.61]}}, {"charge": "−1", "unpaired_electrons": 1, "carriers": "on or beside the defect", "lowest_of_the_charges_tried_at_fermi_levels": "above 2.78 eV", "formation_energy_in_r2scan_ev": 1.36, "correction_included_in_hse06_ev": -0.09, "bonds_of_the_added_Ce": "O at 2.20, O at 2.25, O at 2.27, O at 2.49, O at 2.55, O at 2.59, O at 2.93 Å", "atoms_with_most_spin": [{"atom": "Ce108", "spin": 0.99}], "unpaired_electrons_tried_in_either_method": [1], "starts": {"HSE06": 1, "r²SCAN": 7}, "largest_force_ev_per_angstrom": 0.023, "relaxed_positions_of_atoms_that_moved_over_0.15_angstrom": {"Hf1": [1.85, 1.21, 8.59], "Hf3": [9.78, 8.27, 4.83], "Hf5": [9.4, 5.73, 10.02], "Hf9": [10.76, 9.53, 1.86], "Hf14": [7.03, 5.6, 7.97], "Hf16": [6.04, 7.33, 0.59], "Hf17": [1.1, 0.17, 5.16], "O21": [1.65, 9.7, 5.39], "O23": [5.58, 6.74, 10.27], "O24": [9.38, 8.11, 2.46], "O27": [4.61, 8.36, 1.26], "O28": [2.53, 1.85, 1.73], "O29": [9.34, 2.37, 8.17], "O30": [5.04, 4.64, 3.66], "O31": [7.85, 3.89, 3.65], "O32": [6.92, 4.73, 6.2], "O33": [3.1, 2.78, 8.2], "O34": [1.03, 1.1, 6.84], "O35": [7.57, 3.65, 0.54], "O36": [2.64, 5.63, 4.4], "O37": [9.99, -0.18, 8.86], "O40": [7.44, 4.76, 9.69], "O42": [3.83, 0.39, 9.21], "O43": [7.27, 6.51, 2.14], "O44": [5.45, 9.16, 5.87], "O45": [0.3, 2.02, 9.49], "O51": [2.04, 0.95, -0.75], "O53": [6.01, 1.72, 10.06], "O55": [1.72, -0.88, 8.66], "O57": [3.37, 7.85, 7.0], "O58": [9.5, 10.23, 0.55], "O59": [0.35, 6.92, 3.96], "O60": [8.61, 6.95, 0.06], "O61": [9.06, 4.99, 7.86], "O62": [2.72, 1.05, 4.35], "O64": [3.94, 4.22, 6.07], "O65": [10.5, 8.14, 9.79], "O68": [2.27, 9.02, 11.38], "O76": [10.63, 9.84, 3.87], "O78": [9.11, 1.47, 10.68], "O79": [4.82, 0.28, -0.18], "O81": [9.3, 6.31, 4.69], "O83": [3.86, 2.69, -0.52], "O85": [7.97, 8.82, 5.15], "O87": [-0.82, 8.91, 6.86], "O88": [5.41, 5.42, 0.8], "O90": [1.44, 3.51, 0.12], "Si92": [2.41, 2.24, 0.15], "Si94": [9.0, 3.14, 0.04], "Si95": [7.53, 3.6, 5.24], "Si100": [4.15, 5.25, 4.82], "Si101": [6.98, 9.68, 6.07], "Si102": [9.99, 1.37, 9.28], "Si104": [4.81, 1.49, -1.26], "Ce108": [5.59, 3.82, 10.56]}}]}